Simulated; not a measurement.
{"formula": "RbNdSiSe4", "space_group": "P2_1/m", "property": "effective masses", "method": {"name": "r²SCAN+rVV10 without spin–orbit coupling or phonons, as the bare bands' conductivity masses, averaged over each edge's carriers at 300 K", "program": "Our DFT code and BoltzTraP2 26.3.1", "known_error": "We have no test with 4f electrons in the core, and in our tests against HSE06 with spin–orbit coupling, r²SCAN's mean masses were 8% off for the electrons of 12 semiconductors and 13% off for the holes of nine, which were mostly too light."}, "notes": ["A carrier's mass is the harmonic mean over directions.", "The distance to the next band is the least at one k-point, among the states within 0.1 eV of the edge.", "Real 4f levels, which are left out, can lie within the gap, and then take the place of a band edge.", "Coordinates of k are in the reciprocal axes of the conventional cell.", "The remaining notes are on the crystal's structure and ground state.", "Nd is calculated as trivalent, with its 4f electrons held in the core, so their moment and levels are left out. Its PAW file is pslibrary's, regenerated with an added f projector that was set by agreement with VASP.", "The gap in r²SCAN+rVV10 is usually too narrow, but the 4f levels that are left out, above all Pr's and Tb's, can really lie inside a wide gap, and make the real one narrower still."], "structure": {"cell": {"a": 6.714, "b": 6.927, "c": 9.248, "beta": 108.64}, "sites": [["Rb", "2e", 0.2355, 0.25, 0.4358], ["Nd", "2e", 0.2692, 0.25, 0.949], ["Si", "2e", 0.7105, 0.25, 0.8199], ["Se", "2e", 0.9078, 0.25, 0.0698], ["Se", "2e", 0.9038, 0.25, 0.662], ["Se", "4f", 0.4874, 0.5058, 0.78]], "relaxed_in": "r²SCAN+rVV10", "starting_structure": "a calculated one from the Alexandria database"}, "values": {"electron_mass_mₑ": 0.93, "electron_masses_by_direction_mₑ": {"along b": 0.53, "at 3° from a": 0.8, "at 3° from the normal to the ab plane": 9.6}, "electron_density_of_states_mass_mₑ": 1.8, "effective_density_of_conduction_states_at_300_K_per_cm3": 6e+19, "conduction_bottom_at": "near k = (0.46, 0, −0.21)", "distance_to_the_next_conduction_band_eV": 0.46, "hole_mass_mₑ": 0.79, "hole_masses_by_direction_mₑ": {"along b": 0.3, "at 7° from a": 3.7, "at 7° from the normal to the ab plane": 6.4}, "hole_density_of_states_mass_mₑ": 1.7, "effective_density_of_valence_states_at_300_K_per_cm3": 5.3e+19, "valence_top_at": "Γ", "distance_to_the_next_valence_band_eV": 0.13}, "ground_state": {"method": "r²SCAN+rVV10", "program": "our DFT code", "energy_above_hull_meV_per_atom": 0, "magnetic_order_without_4f_moments": "none"}, "run_times": {"this_property": ["Our DFT code, r²SCAN+rVV10 single point with band energies, 6 runs (14 atoms, 24 k-points): from 9 s (bands at 103 k-points) to 46 s (bands at 320 k-points) on 16 vCPUs, summing to 2.7 min.", "Our DFT code, r²SCAN+rVV10 single point with band energies (14 atoms, 24 k-points, bands at 1 k-point): 24 s on 4 vCPUs (Intel Xeon).", "BoltzTraP2, band interpolation and Boltzmann transport (14 atoms, 5 bands, 545 irreducible k-points): 33 s on 4 vCPUs (Intel Xeon).", "Together these used 47 vCPU-minutes."]}}